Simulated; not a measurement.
{"formula": "HfO2", "space_group": "I4_1/amd", "property": "Bader charges", "method": {"name": "r²SCAN, with Bader's analysis of the density", "program": "our DFT code", "known_error": "In our tests on over 100 crystals, our DFT code's and VASP's mean charges of an element differed by 0.01 e in the median, and by about 0.3 e at most, in perchlorates, where our DFT code's match a calculation with all the electrons."}, "notes": ["A Bader charge is not an oxidation state: in a salt it's usually smaller, and in an alloy it also counts how the atoms share the space.", "Our own script averages the atoms' charges, and gives any maximum of the density on a bond between two like atoms of a non-metal or metalloid to those atoms.", "The values leave out spin–orbit coupling.", "The remaining notes are on the crystal's structure and ground state.", "The gap in r²SCAN is typically 20 to 30% too narrow, by our tests."], "structure": {"origin_choice": 2, "cell": {"a": 3.993, "c": 10.546}, "sites": [["Hf", "4a", 0, 0.75, 0.125], ["O", "8e", 0, 0.25, 0.0771]], "relaxed_in": "r²SCAN", "starting_structure": "a calculated one from the Open Quantum Materials Database"}, "values": {"mean_charges_e": {"Hf": 2.73, "O": -1.37}, "mean_basin_volumes_Å3": {"Hf": 10.3, "O": 15.9}}, "ground_state": {"method": "r²SCAN", "program": "our DFT code", "energy_above_hull_meV_per_atom": 33, "magnetic_order": "none"}, "notes_on_the_results": {"notes": ["The remaining notes are on the crystal's structure and ground state.", "The crystal lies 33 meV per atom above another structure of this formula, a measured one (COD 1528988) in space group P2_1/c."]}, "run_times": {"this_property": ["Our DFT code, r²SCAN single point with Bader charges (6 atoms, 512 k-points): 9 s on 4 vCPUs (AMD EPYC)."]}}